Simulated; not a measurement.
{"formula": "MgAu2In", "space_group": "Fm-3m", "property": "optical response and colour of a metal", "method": {"name": "r²SCAN", "program": "dft", "known_error": "In our tests on 21 metals, its reflectance near 633 nm missed the measured one by 4 percentage points in the median, but by 19 to 28 in copper, TiN and AuAl₂, and in an earlier test by 38 in VN."}, "notes": ["The spectrum is that of independent particles, without local fields or spin–orbit coupling. The free electrons' damping isn't calculated, but taken as 0.1 eV. The transitions between bands are smeared by 0.1 eV, and their lifetimes, which would smooth peaks and dips, are left out.", "A reflectance is a flat surface's at normal incidence, and the colour is that of its mirror reflection in daylight. They and ε are means over polarisations. The film is free-standing and has that mean ε, and the sunlight is AM1.5G. The sphere is far smaller than the wavelength, and a value for a range is a mean over photon energy.", "r²SCAN puts the filled d bands of Au too high, so any transitions from them begin too low, in a true metal by some tenths of an eV.", "The lowest plasmon is taken as the first energy at which ε₁ rises through zero with an ε₂ under 2, or under 5 if that zero is sharp. The strongest peak of energy loss can lie far higher. Over 8 eV ε₁ often grazes zero, so the plasmon can be many eV wide, and another zero could have counted. Its energy hasn't been tested against measurement."], "caution": "The crystal's structure or ground state is in some doubt; see the notes after the results.", "values": {"unscreened_plasma_energy_of_free_electrons_eV": 8.36, "lowest_plasmon_eV": 10.91, "interband_onset_eV": null, "reflectance_percent": {"450 nm": 81, "550 nm": 85, "633 nm": 84, "650 nm": 83}, "permittivity_at_633_nm": {"ε1": -33, "ε2": 22}, "interband_ε2": {"0.5 eV": 27, "0.75 eV": 46, "1 eV": 32, "1.25 eV": 40, "1.5 eV": 39, "2 eV": 18, "3 eV": 4.4, "5 eV": 3.0}, "plasmonic_quality_−ε1/ε2_at_633_nm": 1.5, "colour_CIELAB": {"L*": 94, "a*": -1, "b*": 2, "C*": 2}, "sunlight_absorbed_by_an_opaque_piece_percent": 18, "daylight_through_a_10_nm_film_percent": 19, "absorption_of_a_small_sphere_in_water_um2_per_um3": {"400 to 700 nm": 7.9, "700 to 1350 nm": 2.3}, "mean_interband_ε2_from_800_to_2500_nm": 37}, "structure": {"cell": {"a": 6.683}, "sites": [["Mg", "4a", 0, 0, 0], ["Au", "8c", 0.25, 0.25, 0.25], ["In", "4b", 0.5, 0.5, 0.5]], "relaxed_in": "r²SCAN", "starting_structure": "a calculated one from the Alexandria database"}, "ground_state": {"method": "r²SCAN", "program": "dft", "energy_above_hull_meV_per_atom": 40, "magnetic_order": "none"}, "notes_on_the_results": {"notes": ["The mean ε₁ first rises through zero at 7.36 eV, but with an ε₂ of 2.8 that is too damped to count as a plasmon. With such a loss a zero counts only if its width is under a fifth of its energy, and this one's width is 7.22 eV. The lowest zero that is sharp, or has little loss, is the plasmon at 10.91 eV.", "Up to 8 eV, the mean ε₂ of the transitions between bands has local peaks of 46 at 0.8 eV and 43 at 1.4 eV. It is already over 1 at 0.3 eV, the lowest energy that is looked at, so no onset is given. A clear window, in which it stays under 1 just above the plasmon, is looked for only where the plasmon lies under 5 eV.", "Between 0.5 and 5 eV, a small sphere of it in water absorbs with its most prominent peak at 4.20 eV, where its cross-section for each volume is 164 μm² per μm³ and ε is −3.5 + 2.7i. The sphere's plasmon needs ε₁ near −3.5 and a small ε₂.", "The remaining notes are on the crystal's structure and ground state.", "Another structure of this formula, one built by analogy with a form of MgAu₂Ga, in space group P6_3/mmc, lies 10 meV per atom below the crystal."]}, "run_times": {"this_property": ["r²SCAN single point with independent-particle optics (4 atoms, 9×9×9 k-mesh, 55 bands, k·p interpolation between the k-points): 28 s on 4 vCPUs (Intel Xeon)."]}}